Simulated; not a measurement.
{"formula": "KBiCd2F8", "space_group": "Pmmm", "property": "effective masses", "method": {"name": "r²SCAN without spin–orbit coupling or phonons, as the bare bands' conductivity masses, averaged over each edge's carriers at 300 K", "program": "The DFT code and BoltzTraP2 26.3.1"}, "notes": ["A carrier's mass is the harmonic mean over directions.", "The distance to the next band is the least at one k-point, among the states within 0.1 eV of the edge.", "Spin–orbit coupling on its heavy atoms can change the masses markedly.", "Values are capped at 50 mₑ. A heavier mass is only rough, and the interpolation's noise can make it far too light.", "Coordinates of k are in the reciprocal axes of the conventional cell.", "The remaining notes are on the crystal's structure and ground state.", "Without spin–orbit coupling, the gap in r²SCAN of a compound of Pb, Bi or Po can be far wider than the real one, as it is in PbTe and Bi₂Te₃.", "With spin–orbit coupling a gap in r²SCAN is usually too narrow, so it needn't be nearer the real one than the gap without."], "caution": "Some of these results are doubtful; see the notes after them.", "values": {"electron_mass_mₑ": 0.88, "electron_masses_by_direction_mₑ": {"along a": 0.64, "along c": 0.74, "along b": 2.1}, "electron_density_of_states_mass_mₑ": 1.0, "effective_density_of_conduction_states_at_300_K_per_cm3": 2.5e+19, "conduction_bottom_at": "zone-boundary point k = (0, 0.5, 0)", "distance_to_the_next_conduction_band_eV": 1.05, "hole_mass_mₑ": 3.3, "hole_masses_by_direction_mₑ": {"along b": 1.3, "along a": 7.5, "along c": "over 50"}, "hole_density_of_states_mass_mₑ": 5.4, "effective_density_of_valence_states_at_300_K_per_cm3": 3.2e+20, "valence_top_at": "zone-boundary point k = (0.5, 0.5, 0)", "distance_to_the_next_valence_band_eV": 0.41}, "structure": {"cell": {"a": 3.977, "b": 5.659, "c": 7.794}, "sites": [["K", "1a", 0, 0, 0], ["Bi", "1c", 0, 0, 0.5], ["Cd", "2t", 0.5, 0.5, 0.2357], ["F", "2o", 0.5, 0.2756, 0], ["F", "2p", 0.5, 0.2433, 0.5], ["F", "4u", 0, 0.2681, 0.2749]], "relaxed_in": "r²SCAN", "starting_structure": "a calculated one from the Alexandria database"}, "ground_state": {"method": "r²SCAN", "program": "dft", "energy_above_hull_meV_per_atom": 60, "magnetic_order": "none"}, "notes_on_the_results": {"notes": ["Holes, whose edge lies at the zone-boundary point k = (0.5, 0.5, 0): 1.34 mₑ along b, 7.55 along a and 60 along c, with a harmonic mean of 3.35. Their density-of-states mass, with all bands and valleys, is 5.43 mₑ. At the edge's own wavevector, the next band lies 0.54 eV lower. Among the states within 0.1 eV of the edge, that vertical distance falls to about 0.41 eV."], "on_the_method": {"known_error": "We have no test on bands as narrow as its holes', whose masses depend strongly on the functional, and whose real carriers often hop as small polarons."}}, "run_times": {"this_property": ["r²SCAN single point with band energies (12 atoms, 48 k-points, bands at 69 k-points): 20 s on 4 vCPUs (Intel Xeon).", "r²SCAN single point with band energies, 4 runs (12 atoms, 48 k-points): from 9 s (bands at 280 k-points) to 16 s (bands at 320 k-points) on 16 vCPUs (Intel Xeon), summing to 48 s.", "BoltzTraP2, band interpolation and Boltzmann transport (12 atoms, 3 bands, 559 irreducible k-points): 8 s on 4 vCPUs (Intel Xeon).", "Together these used 15 vCPU-minutes."]}}